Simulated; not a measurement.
{"formula": "NiIrF6", "space_group": "R-3", "property": "band gap and magnetic moments under pressure", "method": {"name": "r²SCAN+U (U = 2.4 eV on Ni), from cells of slightly less and more volume with the shape and atoms relaxed, at 0 K", "program": "dft", "known_error": "In our tests of r²SCAN on nine mostly stiff crystals without moments, the gap's dE/d ln V was on average 1.0 eV from the measured one and its dE/dP 7 meV per GPa, though a soft crystal's error per GPa can be many times that, and those tests say nothing of a magnet's slopes."}, "notes": ["The remaining notes are on the crystal's structure and ground state.", "r²SCAN+U can choose the wrong magnetic order, or give one to a crystal that really has none."], "caution": "Some of these results are doubtful; see the notes after them.", "structure": {"cell": {"a": 4.957, "c": 13.666}, "sites": [["Ni", "3a", 0, 0, 0], ["Ir", "3b", 0, 0, 0.5], ["F", "18f", 0.0082, 0.3559, 0.2499]], "relaxed_in": "r²SCAN+U (U = 2.4 eV on Ni)", "starting_structure": "a calculated one, made by putting other elements into a structure from the Materials Project or the Crystallography Open Database and relaxing it with the learned potential PET-OMat"}, "values": {"gap_slope_with_pressure_meV_per_GPa": -9.3, "gap_slope_with_log_volume_eV": 0.39, "least_direct_gap_slope_with_log_volume_eV": 0.32, "log_moment_slope_with_log_volume": 0.0, "hydrostatic_bulk_modulus_GPa": 42.1}, "ground_state": {"method": "r²SCAN+U", "program": "dft", "energy_above_hull_meV_per_atom": 0, "band_gap_eV": 0.54, "magnetic_order": "ferromagnetic"}, "notes_on_the_results": {"notes": ["With 2% less and more volume (steps of 0.02 in ln V), and the shape and atoms relaxed, in the same magnetic order, the pressure changes by +0.91 and −0.78 GPa, which is a bulk modulus of 42.1 GPa. Each 1% of volume changes a by 0.49% and c by 0.01%.", "The r²SCAN+U gap changes by −8 meV when squeezed and by +8 meV when stretched, so dE/d ln V is 0.39 eV and dE/dP is −9.3 meV per GPa.", "The least direct gap changes by −7 meV when squeezed and by +6 meV when stretched, so its dE/d ln V is 0.32 eV and its dE/dP is −7.6 meV per GPa.", "The integral of the spin density's size, which is 0.39 μB per atom, changes by 0.00% when squeezed and by 0.00% when stretched, so d ln m/d ln V is 0.00. The net moment doesn't change.", "A slope of under 1 eV in the volume is within the method's error, so even its sign is unsure.", "Spin–orbit coupling is left out. With Ir it can narrow the gap, and change its slope.", "The remaining notes are on the crystal's structure and ground state.", "The crystal has moments on Ir, which has no U, and in our tests on such compounds the gap in r²SCAN+U was typically a third of HSE06's.", "The ground state leaves out spin–orbit coupling, which is strong on Ir, and can change or remove the moments, and with them the order and any gap.", "A further run with spin–orbit coupling ended with markedly other moments than the ground state's, which may or may not be the coupling's doing."]}, "run_times": {"this_property": ["r²SCAN+U relaxation in a fixed cell, 5 runs (8 atoms, 432 k-points, spin-polarised): from 14 s (3 steps) to 23 s (4 steps) on 16 vCPUs (AMD EPYC), summing to 87 s.", "r²SCAN+U single point with band energies, 3 runs (8 atoms, 432 k-points, bands at 43 k-points, spin-polarised): 9 to 13 s each on 16 vCPUs (AMD EPYC), summing to 34 s.", "Together these used 32 vCPU-minutes."]}}